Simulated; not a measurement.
{"property": "adsorption energy", "adsorbate": "WF6", "adsorbate_name": "tungsten hexafluoride", "adsorbate_formula": "F6W", "surface": "amorphous SiO₂ with 4.1 OH per nm²", "series": ["Adsorption of compounds of W on amorphous SiO₂ with 4.1 OH per nm², changing the ligands", "Adsorption of WF6 on hydroxylated amorphous oxides, changing the oxide", "Adsorption of WF6 on hydroxylated SiO₂, changing its form and face", "Adsorption of WF6 on the metals, nitrides and oxides that meet in selective deposition, changing the surface", "Adsorption of WF6 on amorphous SiO₂, changing how the surface is ended"], "definition": "The energy of the slab with one adsorbate, less those of the relaxed clean slab and the free adsorbate, so that a negative one means binding. It has no zero-point, thermal or spin–orbit term.", "method": "Plane-wave PAW DFT, with a dipole correction and Gaussian smearing of 0.01 eV, extrapolated to none. r²SCAN+rVV10 relaxed the slabs at a cutoff of 570 eV with the Γ point. rev-vdW-DF2, RPBE-D3, HSE06-D3 and ωB97M-V are self-consistent single points on those structures, at 510 eV (570 for ωB97M-V). D3 is the dftd3 library's, with zero damping for RPBE and Becke–Johnson damping for HSE06. The free adsorbate is in a box, at Γ. The DFT code's cutoffs are the middle of a smooth edge, and its single points have its search for lower electronic states. The slab's runs have no spin, and that with the adsorbate was tested for a magnetic state.", "slab": "The slab was cut from a glass that the learned potential PET-MAD-S 1.6 quenched from the melt, and that r²SCAN+rVV10 relaxed to zero stress. Its lower part is held, and the cut bonds there are capped with H or OH. That potential chose which silanols to condense, and annealed the top, and r²SCAN+rVV10 then chose among several forms. Its cell has 60 O, 29 Si and 12 H, and one adsorbate on one side, which is 0.69 per nm².", "search": "The learned potential PET-MAD with D3 and another learned potential proposed poses from 240 starts and 48 further moves. DFT took a few steps in 13 trials, and went on to relax 5. The search was for the whole molecule, and didn't look for its reactions, whose products may lie much lower. Starts were put in contact, so a barrier may lie between the gas and a structure here.", "known_errors": "Against 14 measured energies of small molecules on hydroxylated silica, r²SCAN+rVV10 failed our check. It missed them by 0.51 eV on average (95% of their mean), mostly binding too strongly, and changes between like cases by 0.30 eV (326%). The other methods' errors in the energies were 83% in rev-vdW-DF2, 78% in RPBE-D3, 101% in HSE06-D3 and 93% in ωB97M-V. All but one of those cases set a powder against the best site of a small patch of glass, which has deep hollows and strained Si. They leave out additions across a Si–O bond, by a rule made after the first results. On quartz, the one crystal, r²SCAN+rVV10's error was 5%. None of those adsorbates had F or W. In 76 adsorptions of molecules on silicon and, less often, its oxide and nitride, mostly weak ones, the mean differences from our values corrected to CCSD(T) were 8% (0.05 eV) for r²SCAN+rVV10, 10% for rev-vdW-DF2, 12% for ωB97M-V, 15% for RPBE-D3 and 17% for HSE06-D3. In 70 random cases, two searches that were at least as thorough as this one differed by over 0.05 eV in five (by up to 1.2 eV, or about 50%), and in a sixth only one of them found a minimum with the molecule whole. So a lower structure is missed in a few per cent or more. In 25 cases, 1.3 to 2 times the area moved the energy by 0.02 eV on average (1%), and 0.19 at most. In 27 cases on nine crystalline faces, a slab half as thick again moved it by 0.01 eV on average (1%) and 0.08 at most, but on rutile TiO₂(110) the thickness moved it by up to 0.3 eV (12%). ", "notes": ["This is one patch of 1.5 nm² of one glass, whose sites differ from each other and from other patches'. It has strained small rings, and hollows about 5 Å deep.", "The energies here count from a higher, metastable form."], "adsorption_energy_eV": {"r²SCAN+rVV10": -0.57, "rev-vdW-DF2": -0.44, "RPBE-D3": -0.54, "HSE06-D3": -0.64, "ωB97M-V": -0.55}, "agreement": "The 5 functionals agree on the sign. They span 0.20 eV, or 35% of r²SCAN+rVV10's value.", "lower_product_from_another_start": {"about": "So in r²SCAN+rVV10 the whole adsorbate is at best metastable. The barrier to this wasn't calculated and may be high, and other products may lie lower.", "binding": "It is split into F5W (bonded to the surface's O) and F (bonded to the surface's Si). Within the adsorbate 1 W–F bond opened. Within the slab 1 Si–O bond opened.", "energy_from_the_same_zero_eV": {"r²SCAN+rVV10": -1.62, "rev-vdW-DF2": -1.42, "RPBE-D3": -1.52, "HSE06-D3": -1.66, "ωB97M-V": -1.57}}, "log10_of_the_desorption_rate_per_s": {"about": "Only an estimate, which takes the binding energy for the barrier. Its prefactor of 1e16 per second is assumed, and could be off by two or three powers of ten. Each 0.1 eV of error in the energy is about another, and r²SCAN+rVV10 mostly binds too strongly, so the true rate is probably higher, and may lie outside the range. A reaction may come first.", "150 °C": {"r²SCAN+rVV10": 9, "range_over_the_functionals": [8, 11]}, "300 °C": {"r²SCAN+rVV10": 11, "range_over_the_functionals": [10, 12]}}, "in_r²SCAN+rVV10": {"geometry": {"about": "A bond here is a distance within 0.4 Å of the sum of two covalent radii, or 0.3 Å with H.", "binding": "No atom of it is within bonding distance of the surface, and it has no ordinary hydrogen bond.", "pair_that_comes_nearest_to_a_bond_ang": {"adsorbate F to surface H": 2.2}, "height_of_its_lowest_F_over_the_outermost_O_ang": -1.91, "its_most_changed_bonds_free_and_adsorbed_ang": {"W–F": [[1.838, 1.867], [1.838, 1.823], [1.838, 1.834], [1.838, 1.835]]}, "largest_move_in_the_slab_but_for_H_ang": {"O": 0.06}, "shortest_distance_to_its_periodic_images_ang": 8.52}, "parts_of_the_energy_eV": {"straining_the_slab": 0.01, "straining_the_adsorbate": 0.03, "joining_the_two_in_those_shapes": -0.61}, "rVV10's_term_within_the_whole_eV": -0.32, "bader_charges_e": {"net_on_the_adsorbate's_atoms": -0.02}, "dipole_of_the_free_adsorbate_debye": 0.0, "shift_of_the_vacuum_level_on_adsorption_eV": -0.04, "other_relaxed_structures": [{"binding": "No atom of it is within bonding distance of the surface. It accepts 2 hydrogen bonds.", "energy_from_the_same_zero_eV": -0.55}], "structure": {"about": "In Å, from the slab's nearest atom, with z along the outward normal.", "cell_ang": [[12.048, 0.0, 0.0], [-0.184, 12.041, 0.0], [0.0, 0.0, 32.0]], "adsorbate": ["W 3.96 0.23 0.05", "F 3.66 2.02 0.37", "F 4.17 -1.55 -0.35", "F 2.16 0.08 -0.42", "F 3.46 -0.19 1.77", "F 4.44 0.64 -1.68", "F 5.68 0.37 0.62"], "nearest_atoms_of_the_slab": ["H 0.00 0.00 0.00", "H 7.68 -1.07 0.13", "O 1.83 -0.18 -3.32", "O 7.40 -2.00 0.23", "O 7.25 2.60 -0.58", "O 2.10 2.43 -2.25", "O -0.78 0.54 -0.12", "O 8.52 0.31 -0.35", "O 4.27 2.27 -4.38", "Si 1.31 1.37 -3.22", "O 2.41 4.74 -1.07", "O 6.36 -4.04 -1.00", "Si -0.71 1.84 -1.11", "O 0.30 2.99 -0.52", "O -0.20 1.38 -2.61", "Si 1.31 3.70 -1.58", "Si 8.39 1.68 -1.22", "Si 7.51 -2.91 -1.07", "O 7.25 -2.00 -2.43", "H 7.16 3.54 -0.81", "O 6.54 3.23 -3.46", "H 9.43 0.14 -0.05", "O 8.08 1.29 -2.79", "Si 5.09 3.64 -4.04"]}}, "orbital_levels_from_the_vacuum_eV": {"about": "A thin slab's edges differ from a thick crystal's, and may be those of either face. An empty level within 1.2 eV of the vacuum is left out.", "r²SCAN+rVV10": {"clean_slab_over_the_whole_zone": {"highest_filled": -8.15, "lowest_empty": -1.94}, "free_adsorbate": {"highest_filled": -11.17, "lowest_empty": -5.23}, "with_the_adsorbate_on_the_mesh": {"highest_filled": -8.17, "lowest_empty": -5.32, "shares_of_those_on_the_adsorbate": [0.01, 0.99]}}, "HSE06": {"clean_slab_over_the_whole_zone": {"highest_filled": -9.09, "lowest_empty": -1.75}, "free_adsorbate": {"highest_filled": -12.37, "lowest_empty": -4.98}, "with_the_adsorbate_on_the_mesh": {"highest_filled": -9.1, "lowest_empty": -5.04, "shares_of_those_on_the_adsorbate": [0.01, 0.99]}}}, "runs_below": "They are those on the slab with its adsorbate, and any that ran out of memory. The references' had like inputs, and are left out with their warnings. The first steps were stopped after six on purpose, which the DFT code can call a failure.", "run_times": ["relaxations with a learned potential, and not DFT (108 atoms): 45 s on one shared H100.", "search for poses with the learned potential PET-MAD-S 1.6.0 and D3 (108 atoms): 1,664 s on 16 vCPUs (AMD EPYC).", "r²SCAN+rVV10 first steps from several poses in the DFT code, 4 runs (108 atoms): 178 to 392 s each on 8 vCPUs (AMD EPYC).", "r²SCAN+rVV10 relaxation, 5 runs (108 atoms): 129 to 629 s each on 8 vCPUs (AMD EPYC, Intel Xeon).", "r²SCAN+rVV10 single point, 3 runs (108 atoms): 232 to 337 s each on 8 vCPUs (AMD EPYC, Intel Xeon).", "rev-vdW-DF2 and RPBE single points, 2 runs (108 atoms): 43 to 46 s each on 8 vCPUs (AMD EPYC).", "HSE06 single point, 2 runs (108 atoms): 19 to 21 s each on one H200.", "ωB97M-V single point, 2 runs (108 atoms): 17 to 21 s each on one H200."]}